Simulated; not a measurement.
{"formula": "CaIr2Ga9", "space_group": "P6/mmm", "property": "plasma frequency and Fermi velocity", "method": {"name": "r²SCAN", "program": "The DFT code and BoltzTraP2 26.3.1", "known_error": "In our tests on 28 metals, its plasma frequencies missed the measured ones by 13% in the median and were mostly too high, most of all in the magnets Fe and FeSn, at 1.7 and 2.6 times the measured."}, "notes": ["BoltzTraP2 interpolated the bands from 247 irreducible k-points. The sums over the Fermi surface are at 300 K, without spin–orbit coupling. The plasma frequency is Drude's, unscreened. All electrons are taken to have one mean free path λ, which isn't calculated. Correlations that make electrons heavier are left out."], "structure": {"cell": {"a": 8.129, "c": 3.835}, "sites": [["Ca", "1a", 0, 0, 0], ["Ir", "2c", "1/3", "2/3", 0], ["Ga", "3f", 0.5, 0, 0], ["Ga", "6m", 0.1997, 0.3994, 0.5]], "relaxed_in": "r²SCAN", "starting_structure": "a calculated one from the Alexandria database"}, "values": {"plasma_frequency_eV": 3.14, "rms_fermi_velocity_1e5_m_per_s": 7.0, "resistivity_times_mean_free_path_1e-16_ohm_m2": 35.5, "lowest_plasma_frequency_eV": 2.99, "highest_plasma_frequency_eV": 3.43, "resistivity_times_mean_free_path_along_best_axis_1e-16_ohm_m2": 30.4, "resistivity_times_mean_free_path_along_worst_axis_1e-16_ohm_m2": 38.8}, "ground_state": {"method": "r²SCAN", "program": "dft", "energy_above_hull_meV_per_atom": 53, "magnetic_order": "none"}, "notes_on_the_results": {"notes": ["The plasma frequency is 2.99 eV in the ab plane and 3.43 along c, with a root mean square of 3.14. On their own k-mesh, these sums have 0.14 states per eV and atom at the Fermi level.", "The resistivity times λ is 38.8 × 10⁻¹⁶ Ω m² in the ab plane and 30.4 along c, with a harmonic mean of 35.5."]}, "run_times": {"this_property": ["r²SCAN single point with band energies (12 atoms, 250 k-points, bands at 49 k-points): 25 s on 4 vCPUs (Intel Xeon).", "r²SCAN single point with band energies, 4 runs (12 atoms, 250 k-points): from 11 s (bands at 90 k-points) to 34 s (bands at 247 k-points) on 16 vCPUs (Intel Xeon), summing to 85 s.", "BoltzTraP2, band interpolation and Boltzmann transport, 3 runs (12 atoms, 6 bands): from 5 s (49 irreducible k-points) to 6 s (247 irreducible k-points) on 4 vCPUs (AMD EPYC), summing to 16 s.", "Together these used 25 vCPU-minutes."]}}